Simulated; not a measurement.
{"formula": "CoSeO3·H2O", "space_group": "P2_1/c", "property": "electronic permittivity and Born charges", "method": {"name": "HSE06 perturbation theory, with the ions held, on the structure from r²SCAN+U+rVV10 (U = 2.3 eV on Co), in its magnetic order", "program": "dft", "known_error": "In our tests of HSE06 on 15 magnetic insulators, beside four in which it gave no value or didn't finish, the electronic permittivity was typically 6% from the measured one, and no crystal's mean error was much over 10%, except in two compounds of Eu, whose values were 20 and 51% too high, but no tested crystal was molecular or hydrogen-bonded or was made of layers or chains."}, "notes": ["The indices and the reflectance, at normal incidence, hold well below the gap and above the vibrations, and the polarisability is by Clausius and Mossotti's relation. A single permittivity is a mean over directions, and the single index and the reflectance follow from the mean electronic permittivity. The principal indices are listed lowest first, and the birefringence is their spread.", "Tensors have x along a and y in the plane of a and b, and a Born tensor is that of the atom at its site's listed position, with a row for each direction of the field. An element's sites are numbered in the structure's order.", "The structure's stability wasn't tested in HSE06.", "The remaining notes are on the crystal's structure and ground state.", "In our tests on oxides, the gap in r²SCAN with a U missed measured ones by 0.5 eV on average, and was about as often too wide as too narrow.", "r²SCAN+U+rVV10 can choose the wrong magnetic order, or give one to a crystal that really has none."], "structure": {"cell": {"a": 4.77, "b": 12.782, "c": 7.307, "beta": 129.36}, "sites": [["Co", "4e", 0.2038, 0.2318, 0.3835], ["H", "4e", 0.2611, 0.6104, 0.9577], ["H", "4e", 0.4477, 0.6277, 0.2238], ["Se", "4e", 0.3801, 0.5979, 0.6141], ["O", "4e", 0.047, 0.6295, 0.6205], ["O", "4e", 0.2556, 0.1737, 0.6633], ["O", "4e", 0.2988, 0.674, 0.3864], ["O", "4e", 0.5026, 0.1113, 0.3845]], "relaxed_in": "r²SCAN+U+rVV10 (U = 2.3 eV on Co)", "starting_structure": "a calculated one from the Materials Project"}, "values": {"electronic_permittivity": 3.14, "refractive_index": 1.77, "principal_refractive_indices": [1.685, 1.789, 1.839], "birefringence": 0.153, "reflectance_below_the_gap": 0.078, "electronic_polarisability_Å3_per_formula_unit": 8.56, "electronic_permittivity_tensor": [[3.35, 0, -0.06], [0, 2.84, 0], [-0.06, 0, 3.23]], "born_charges_e": [{"site": "Co", "mean": 2.16, "tensor": [[2.28, -0.04, 0.03], [0.16, 1.95, -0.01], [0.01, 0.03, 2.26]]}, {"site": "H1", "mean": 0.59, "tensor": [[0.53, -0.08, -0.1], [-0.04, 0.37, -0.07], [0.05, -0.05, 0.86]]}, {"site": "H2", "mean": 0.66, "tensor": [[0.83, -0.19, -0.32], [-0.09, 0.44, 0.05], [-0.39, 0.08, 0.71]]}, {"site": "Se", "mean": 2.63, "tensor": [[3.1, 0.45, -0.04], [0.48, 2.08, 0.03], [-0.04, 0.01, 2.71]]}, {"site": "O1", "mean": -1.58, "tensor": [[-2.57, 0.84, 0.07], [0, -1.17, -0.03], [0.08, -0.08, -1.02]]}, {"site": "O2", "mean": -1.63, "tensor": [[-1.49, 0.51, -0.18], [0.15, -1.29, 0.33], [-0.12, 0.84, -2.12]]}, {"site": "O3", "mean": -1.68, "tensor": [[-1.57, -0.43, 0.3], [-0.07, -1.29, 0.28], [0.2, 0.8, -2.19]]}, {"site": "O4", "mean": -1.14, "tensor": [[-1.1, 0.12, 0.24], [0.22, -1.1, -0.07], [0.2, -0.08, -1.21]]}]}, "ground_state": {"method": "r²SCAN+U+rVV10", "program": "dft", "energy_above_hull_meV_per_atom": 8, "magnetic_order": "antiferromagnetic"}, "notes_on_the_results": {"notes": ["Light that passes straight through the layers has indices of 1.789 and 1.839, which differ by 0.049."]}, "run_times": {"this_property": ["HSE06 single point (32 atoms, 8 k-points, spin-polarised): 73 s on 16 vCPUs (AMD EPYC).", "HSE06 DFPT permittivity and Born charges with their ground state (32 atoms, 8 k-points, further k-points of its own for the field's response, spin-polarised): 7.9 min on 16 vCPUs (AMD EPYC).", "Together these used 2.4 vCPU-hours."]}}